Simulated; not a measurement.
{"subject": "Diffusion of one Sn adatom on Fe(110)", "series": ["Adatoms on Fe(110), in which the adatom changes", "Sn adatoms on metals' bcc (110) faces, in which the substrate's metal changes"], "substrate": "The cell has Fe₆₄ and one adatom, in 9.91 × 9.91 Å at 109°, and is 21.6 Å high. It was cut from the bcc crystal (a = 2.861 Å in RPBE), with close-packed rows along x, and its lowest 32 atoms are held. In RPBE the slab's moments of over 0.3 μB are all parallel. The clean slab was relaxed in each semilocal method, also from one random shake, which found nothing lower by over 0.02 eV. No other reconstruction was tried, whatever the real face does.", "method": {"RPBE": "Plane-wave PAW in the DFT code, with a cutoff of 420 eV (the middle of a smooth one), 3 × 3 k-points centred on Γ, Gaussian smearing of 0.15 eV extrapolated to zero, and a dipole correction. Spin is collinear, with a free moment. Each site and saddle is converged to 0.03 eV/Å on DFT's own forces, and each saddle's DFT curvature along its path is negative or nearly zero, unless a doubt says otherwise. Forces had an SCF tolerance of 1e-6 eV an atom, which is looser than the default. Each energy had the default, and the program's search for lower electronic states. In a magnetic slab that search keeps the order of the slab's moments.", "r²SCAN+rVV10": "Converged in the same way at its own lattice constant (-0.2%), with a cutoff of 510 eV. Its points began at RPBE's, and it had no search of its own for other sites or paths.", "search": "The learned potential PET-OMat-S v1.0.0, corrected to this case's 10 RPBE points, proposed the structures. From 6 unlike places it found 1 site and traced 2 paths between sites, and 4 exchanges with one surface atom, of which DFT followed the lowest if it came within about 0.6 eV of the hops. Every energy here is DFT's, but which sites a saddle joins, and the stability of each point in other directions, rest on that corrected potential. An exchange that DFT didn't follow can still end far below the adatom's lowest site.", "left_out": "The energies have no zero-point or thermal part, and no spin–orbit coupling. The cell is neutral, and the surface has no defects but those named."}, "known_errors": ["Against 87 measured barriers on flat faces, mostly of metals, r²SCAN+rVV10's median error is 26% (0.08 eV), more often too high than too low, which misses our mark of 20%. Between cases that share an adatom or a substrate and differ by over 0.1 eV, it has the right order in 169 of 186 pairs, with a mean error of 47% of the mean difference. The measurements have errors too, and those of different laboratories sometimes differ severalfold. On the 67 that all three have, the median errors are 25% in r²SCAN+rVV10, 26% in PBEsol and 19% in RPBE.", "Against 26 measured adsorption energies of metal atoms, nearly all on metals, r²SCAN+rVV10's median error is 26% (0.53 eV; always guessing the measured median gives 15%), and it binds too strongly in 21. That misses our mark of 10%.", "A harder search from other starts, begun on another potential, was made for 24 random cases of this sort. It changed none of 31 barriers by over 0.03 eV, and 2 more had a value in only one of the searches. Rearranged structures are only met by chance, and it met one over 0.1 eV below the usual search's lowest in 1 of those cases. In one its lowest site was 1.6 eV (20%) higher.", "In 15 random cases on flat metals, two more layers with a finer k-mesh and more vacuum changed barriers by a mean of 0.01 eV (2% of their mean size) and at most 0.03 eV, and adsorption energies by a mean of 0.04 eV (1% or less of their mean size) and at most 0.14 eV. In 1 case the larger cell gave no barrier. In one more the two cells' lowest sites were unlike structures, 2.8 eV apart.", "In 11 random cases on flat metals, a wider cell changed barriers by a mean of 0.01 eV (3% of their mean size) and at most 0.07 eV, and adsorption energies by a mean of 0.04 eV (1% of their mean size) and at most 0.11 eV. In one more the two cells' lowest sites were unlike structures, 1.1 eV apart."], "meanings": "An adsorption energy is from the clean slab and the free atom, and is negative where the atom binds. A barrier for hopping is the highest saddle on the lowest route that was found from the adatom's lowest site to a copy of it, less that site's energy. A structure counts as rearranged, and not as a site, if an atom of the slab has left its place, or if the adatom lies over 2 Å below where it would touch the slab from above (by covalent radii).", "energies_eV": {"barrier for hopping, in the easiest direction": {"RPBE": 0.142, "r²SCAN+rVV10": 0.193}, "adsorption energy": {"RPBE": -3.751, "r²SCAN+rVV10": -4.513}}, "rates_per_second": {"about": "At 25, 100, 250 and 400 °C, for crossing one copy of that saddle from the site that its barrier counts from, by transition-state theory with no tunnelling or recrossing. Every method takes RPBE's prefactors, which treat the adatom alone, on a held slab, as a quantum harmonic oscillator. The prefactors haven't been checked against measurements, and an error of 0.1 eV in a barrier changes a rate 49-fold at 25 °C and 5.6-fold at 400 °C.", "hopping, in the easiest direction": {"prefactor": "1.4e12, 1.4e12, 1.4e12, 1.4e12 (from vibrations of 1.1, 1.9 and 3.7 THz at the site, and 1.5 and 3.9 THz across the saddle)", "note": "The barrier is under 3 kT from 400 °C in RPBE. The motion is then no longer by separate hops, and the rate is only a scale.", "RPBE": "5.5e9, 1.7e10, 5.9e10, 1.2e11", "r²SCAN+rVV10": "7.5e8, 3.4e9, 1.9e10, 4.9e10"}}, "routes_in_RPBE": {"barrier for hopping, in the easiest direction": "Routes of this height span the whole plane. On the corrected potential one of them has 1 move, of 2.5 Å, and advances by (0.8, -2.3) Å."}, "sites_and_saddles_in_RPBE": {"lowest site": {"place": "a long bridge (the lattice's own site)", "nearest_neighbours_A": "2 Fe at 2.63, 2 Fe at 2.89", "height_over_the_clean_slab's_outermost_atom_A": 2.12, "most_displaced_atom_of_the_slab": "Fe, by 0.07 Å", "adatom's_Bader_charge_e": 0.15, "adatom's_Hirshfeld_moment_muB_along_the_top_layer's": -0.23, "change_in_the_work_function_eV": -0.12, "atoms_around_the_adatom_A": "Sn 0.00 0.00 0.00; Fe 0.85 1.21 -2.17; Fe -0.86 -1.21 -2.17; Fe 1.61 -1.14 -2.10; Fe -1.62 1.14 -2.10; Fe 3.30 1.17 -2.10; Fe 0.00 3.51 -2.10; Fe -0.01 -3.51 -2.10; Fe -3.31 -1.17 -2.10; Fe 0.00 0.00 -4.16"}, "saddle of the hop": {"energy_over_the_lowest_site_eV": 0.142, "place": "a short bridge", "nearest_neighbours_A": "2 Fe at 2.61", "height_over_the_clean_slab's_outermost_atom_A": 2.21, "most_displaced_atom_of_the_slab": "Fe, by 0.08 Å", "adatom's_Bader_charge_e": 0.18, "adatom's_Hirshfeld_moment_muB_along_the_top_layer's": -0.26, "change_in_the_work_function_eV": -0.14, "adatom's_rough_share_of_the_motion_along_the_path": 0.98, "atoms_around_the_adatom_A": "Sn 0.00 0.00 0.00; Fe 1.25 0.00 -2.29; Fe -1.26 0.00 -2.28; Fe 0.40 2.30 -2.15; Fe -0.42 -2.30 -2.15; Fe 2.06 -2.32 -2.19; Fe -2.07 2.32 -2.19"}}, "clean_surface": {"work_function_eV": {"RPBE": 4.62, "r²SCAN+rVV10": 4.99}, "top_layer's_d_band_centre_from_the_Fermi_level_eV": {"RPBE": {"Fe": -0.7}}, "largest_Hirshfeld_moment_of_an_atom_muB": {"RPBE": 2.73, "r²SCAN+rVV10": 2.88}}, "free_atom": {"moment_muB": {"RPBE": 2.0, "r²SCAN+rVV10": 2.0}}, "run_times": ["r²SCAN+rVV10 relaxation of a bulk metal in the DFT code (1 atoms): 10 s on 8 vCPUs (AMD EPYC).", "r²SCAN+rVV10 relaxation of a clean slab (64 atoms): 313 s on 16 vCPUs (AMD EPYC).", "RPBE relaxation of a bulk metal in the DFT code (1 atoms): 7 s on 8 vCPUs (AMD EPYC).", "RPBE relaxation of a clean slab, 2 runs (64 atoms): 170 to 349 s each on 16 vCPUs (Intel Xeon).", "search for sites and paths on the learned potential PET-OMat-S v1.0.0 (65 atoms): 122 s on 8 vCPUs (AMD EPYC).", "RPBE single points that steer the search in the DFT code, 3 runs (65 atoms): 13 to 14 s each on one H100.", "search for sites and paths on the learned potential PET-OMat-S v1.0.0, corrected to the DFT points so far, 2 runs (65 atoms): 164 to 352 s each on 8 vCPUs (AMD EPYC).", "RPBE points that settle a minimum, and its search for lower states, in the DFT code (65 atoms): 31 s on one H100.", "RPBE points that settle a saddle, and its search for lower states, in the DFT code (65 atoms): 30 s on one H100.", "RPBE single point of a clean slab, with the search for lower states, in the DFT code (64 atoms): 142 s on 16 vCPUs (AMD EPYC).", "RPBE states of a free atom in the DFT code (1 atoms): 39 s on 8 vCPUs (AMD EPYC).", "RPBE single points for the adatom's vibrations in the DFT code, 2 runs (65 atoms): 23 to 33 s each on one H100.", "r²SCAN+rVV10 single point of a clean slab, with the search for lower states, in the DFT code (64 atoms): 958 s on 16 vCPUs (Intel Xeon).", "r²SCAN+rVV10 states of a free atom in the DFT code (1 atoms): 259 s on 8 vCPUs (AMD EPYC).", "r²SCAN+rVV10 points that settle a minimum, and its search for lower states, in the DFT code (65 atoms): 44 s on one H100.", "r²SCAN+rVV10 points that settle a saddle, and its search for lower states, in the DFT code (65 atoms): 72 s on one H100."]}